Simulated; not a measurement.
{"formula": "Rb3Cu2F6", "space_group": "I4/mmm", "property": "orbital make-up of the electronic states", "method": {"name": "r²SCAN+U (U = 3 eV on Cu), with Löwdin's projections of the states", "program": "our DFT code", "known_error": "In our tests on eleven compounds of Cr to Ni, VASP's U, which acts on other orbitals than our DFT code's, gave the d states 1 to 9 points more of the valence edge, in one made the lowest empty state another band's, and moved the d states' centre up by up to 0.4 eV and the anion's p down by up to 0.6 in the five where those were compared, while another choice of orbitals often changes a share by 10 to 60% of itself."}, "notes": ["Our DFT code projects the states on free atoms' orbitals, made orthogonal by Löwdin's method, and our own script averages over energy, so counts and shares are approximate.", "A shell's centre is the mean energy of the middle 80% of its filled states, over all its element's atoms, and its marks are the means around their 10% and 90% points. Its count includes its share of the bonds, so a formally empty shell has one too.", "What a shell has below the lowest energy that is counted, as in the 2s bands of N, O and F, is left out, so its count can be short.", "Energies are from the Fermi level, and states are counted down to −12 eV, or −17 for Rb 4p. A shell may have gaps between its marks, so its centre is a mean and needn't be a level. Weight in a distant band can pull a mark far out, and the centre too.", "The U lowers the filled states of the shell that it acts on and raises the empty ones, so these figures depend on its size.", "Densities of states are of both spins, and are converged to about 5%, except beside narrow peaks and in dips. Those at the Fermi level are averaged over about 0.1 eV, so beside a steep edge they take in its tail.", "The empty d shell of Rb isn't projected on, though those of Ca, Sr and Ba are. So the other atoms' figures take in part of that weight, and can read up to about a fifth higher than they would beside one of those three.", "The rest of the states lies in shells that aren't named, such as most elements' outer s, or in no orbital, as between the atoms. Most metals' empty p shells aren't projected on, so their neighbours' counts and shares take in part of that weight.", "These states are calculated without spin–orbit coupling, which would split Rb 4p.", "The remaining notes are on the crystal's structure and ground state.", "r²SCAN+U can choose the wrong magnetic order, or give one to a crystal that really has none."], "caution": "The crystal's structure or ground state is in some doubt; see the notes after the results.", "structure": {"cell": {"a": 4.037, "c": 22.687}, "sites": [["Rb", "2a", 0, 0, 0], ["Rb", "4e", 0, 0, 0.1845], ["Cu", "4e", 0, 0, 0.4007], ["F", "4e", 0, 0, 0.3082], ["F", "8g", 0, 0.5, 0.0867]], "relaxed_in": "r²SCAN+U (U = 3 eV on Cu)", "starting_structure": "a calculated one from the Alexandria database"}, "values": {"filled_shells": {"Rb 4p": {"electrons_per_atom": 6.0, "centre_eV": -10.31, "lower_mark_eV": -10.7, "upper_mark_eV": -9.8}, "Cu 3d": {"electrons_per_atom": 9.5, "centre_eV": -2.91, "lower_mark_eV": -5.3, "upper_mark_eV": -1.5}, "F 2p": {"electrons_per_atom": 5.8, "centre_eV": -4.63, "lower_mark_eV": -6.5, "upper_mark_eV": -2.8}}, "states_at_the_fermi_level_per_eV_per_atom": 0.17, "mean_states_per_eV_per_atom_in_ranges_from_the_fermi_level": {"−1.5 to 0 eV": 0.071, "−0.3 to 0 eV": 0.21, "0 to 0.3 eV": 0.13, "0 to 1.5 eV": 0.061}, "shares_at_the_fermi_level_percent": {"Cu 3d": 83, "F 2p": 12, "the rest": 5}, "states_at_the_fermi_level_per_eV_per_atom_of_its_element": {"Cu 3d": 0.8, "F 2p": 0.038}}, "ground_state": {"method": "r²SCAN+U", "program": "our DFT code", "energy_above_hull_meV_per_atom": 94, "magnetic_order": "ferromagnetic", "kind_of_order_is_decided_in_this_method": false}, "notes_on_the_results": {"notes": ["Within 1.5 eV of the Fermi level the density of states, per eV and atom and averaged over about 0.1 eV, is highest (0.24) at the lower end of that range. Within 1.5 eV of the Fermi level it is lowest (0.000) at +1.35 eV.", "The remaining notes are on the crystal's structure and ground state.", "The lowest calculated mixture of competing phases rests on the fitted energy of Cu, with which that metal's compounds are usually off by 0.1 eV for each of its atoms, and seldom by over 0.3. Alloys and other metal-rich compounds of Cu are left out in r²SCAN+U, and one of them might lower the mixture.", "The magnetic order is undecided, since the lowest states are too close to rank with confidence.", "The Cu ions lie on a symmetry axis and, by a rough count from the net moment, may have their d level partly filled, and no run started from a Jahn–Teller distortion that alternates from ion to ion. So r²SCAN+U could have missed a gap that needs such a distortion, or an order of the orbitals or charges.", "The electrons with a U may settle in several states, and this is the lowest that a search found in this cell.", "The crystal comes out as a metal with its U, which suits insulators: a U favours moments, and an order of charges or orbitals that would open a gap can be missed."]}, "run_times": {"this_property": ["Our DFT code, r²SCAN+U single point with density of states (11 atoms, 9×9×9 k-mesh, 17×17×17 k-mesh for the density of states, spin-polarised): 91 s on 16 vCPUs (Intel Xeon)."]}}